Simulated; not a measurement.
{"fragment": "AlClI3", "formula": "AlClI3", "face": "γ-TiAl(110)", "about": "Part of a network of reactions for the thermal atomic layer deposition of TiAl on itself. The slab was cut from the crystal at rev-vdW-DF2's lattice (a = 2.808, c = 4.064 Å), and is 8.4 Å thick, with its lowest 57% of atoms held and Al outermost. Its indices are those of the usual four-atom cell, whose a is √2 times that one. In rev-vdW-DF2 it had the lowest surface energy, by only 1 to 3%, of 8 endings of 5 low-index faces that aren't polar, each in its smallest cell, at chemical potentials midway between those of the film's equilibria with its two neighbouring solids. In rev-vdW-DF2's tests of this slab with Cl, CO and an adatom, a finer k-mesh than the energies' moved an energy of adsorption by up to 0.02 eV (1.3%), a wider cell (where the site was the same) by 0.02 eV (1.4%), and more held layers by 0.09 eV (6.0%), where the percentages are of those energies' mean size. The film is taken to be this form of the crystal, though it may grow in another, or be amorphous. The clean slab has no moment in rev-vdW-DF2, but r²SCAN+rVV10 has a magnetic state that is 5 meV an atom lower, which isn't used.", "method": "Plane-wave PAW DFT. rev-vdW-DF2 made the structures and vibrations, from starts that learned potentials proposed, and r²SCAN+rVV10, optB88-vdW and RPBE are single points on those structures. optB88-vdW is close kin to rev-vdW-DF2, so their agreement shows little, and RPBE has no dispersion, so it binds large fragments too weakly. A star marks what is adsorbed. Each fragment is alone in its cell on a clean face, where a film that grows is crowded and rough. Energies are electronic, with no zero-point energy unless they say so. The slab is Al48Ti36, with its lowest 48 atoms held, in a cell of 1.37 nm² by 27.5 Å, with a dipole correction. Its k-mesh is 2×2 shifted for structures and 3×3 for energies, which are extrapolated from a Gaussian smearing of 0.2 eV. Each energy had a search for lower electronic states. rev-vdW-DF2's also tested for a magnet, and the other methods have spin only where it found one. Free molecules and solids were relaxed in rev-vdW-DF2 too, in cells and meshes of their own, and each method has one cutoff for them and the slab. Atoms count as bonded within 1.22 times the sum of their covalent radii plus 0.1 Å, and hollows of different stacking aren't told apart. Wavenumbers are with the slab held still, so by the reduced mass the stretch of a bond to one of its atoms is too low, by up to about half where that atom is much the lighter.", "search": "The learned potential PET-MAD relaxed 112 starts, which were made by docking it at random sites. It then tried 96 changes to the lowest. Another learned potential relaxed 144 more starts. DFT relaxed 6 of the proposed structures. Its state came from none of those searches' starts, but from a second search or a saddle's descent.", "known_errors": ["Against 9 binding energies of H, O and small molecules on Ru, Rh and Ir, derived from measurements, the mean absolute error was 0.33 eV (29% of the mean size) in rev-vdW-DF2, 0.49 (43%) in r²SCAN+rVV10, 0.33 (29%) in optB88-vdW and 0.29 (25%) in RPBE. In rev-vdW-DF2, all of them were too strong. RPBE's error is mostly that of NH₃ and two alkanes, which it binds too weakly or not at all. In rev-vdW-DF2, 7 differences between them of over 0.2 eV (0.61 on average) were 25% off, and 100% had the right sign. So rev-vdW-DF2 missed our pass mark (0.2 eV and 25%, with differences under 50% off and 85% right in sign). Trends between faces are barely tested. No measured case had a halogen, a precursor or a large ligand, or was on Mo or a compound.", "In all 26 whole reactions that were checked against tabulated enthalpies (of metal halides, carbonyls and RuO₄), all four methods put the way from the gaseous precursor to the film too far uphill, by a mean 1.6 to 1.9 eV a molecule (47% to 57% of the mean size). Their spread doesn't show this error, and how it's shared among the steps is unknown.", "A random 75 early fragments were searched again, about three times as hard and from another seed. In rev-vdW-DF2 that found a state over 0.1 eV lower (3% of a mean formation energy) in 6 of them, by at most 0.8 eV. The larger ones among them had had about 50 to 65 starts on PET-MAD, where later ones have 112."], "first_starts_that_became_something_else_on_PET-MAD": {"AlClI2* + I*": 39, "AlClI* + 2 I*": 34, "AlI3* + Cl*": 5, "AlI2* + Cl* + I*": 4}, "formation_energy_eV": {"reaction": "Al(solid) + HCl(g) + 3 HI(g) → AlClI3* + 2 H2(g)", "rev-vdW-DF2": -5.87, "r²SCAN+rVV10": -5.98, "optB88-vdW": -6.11, "RPBE": -4.02, "range": "2.09 eV, 38% of their mean size (0.24 eV without RPBE)", "signs": "agree"}, "in_rev-vdW-DF2": {"bonded": "Al to 2 Al and 2 Ti; Cl to 1 Al and 2 Ti; I to 1 Al (×2); I to 2 Al and 2 Ti", "bonds_to_the_slab_Å": {"Al1–Al(s)": [2.74, 2.74], "Al1–Ti(s)": [2.83, 2.86], "Cl2–Al(s)": [2.32], "Cl2–Ti(s)": [2.66, 2.67], "I3–Al(s)": [3.13], "I4–Al(s)": [2.8, 3.02], "I4–Ti(s)": [3.22, 3.26], "I5–Al(s)": [2.91]}, "own_bonds_Å": {"Al1–I3": 2.62, "Al1–I4": 2.94, "Al1–I5": 2.72}, "bader_charge_e": -2.14, "bader_charges_e": {"Al1": 0.82, "Cl2": -0.9, "I3": -0.68, "I4": -0.68, "I5": -0.7}, "work_function_eV": {"clean": 4.29, "with_it": 4.36}, "d_band_centre_of_the_bonded_atoms_when_clean_eV": 1.13, "largest_move_of_a_slab_atom_Å": 0.63, "wavenumbers_cm-1": "29 33 36 52 59 65 68 83 94 130 139 160 211 265 316", "poses_and_their_eV_above_it_on_the_structures_mesh": [["Al to 2 Al and 2 Ti; Cl to 1 Al and 2 Ti; I to 1 Al (×2); I to 2 Al and 2 Ti", 0.0], ["I to 1 Al (×3)", 0.14], ["Cl to 1 Al; I to 1 Al (×2)", 0.17]], "structure_Å": "Al1 0.00 0.00 1.44; Cl2 0.41 2.83 1.09; I3 -1.98 0.34 3.13; I4 0.10 -2.92 1.77; I5 2.18 0.20 3.05; Ti(s) 0.07 -1.34 -1.04; Ti(s) 0.05 1.33 -1.09; Al(s) 2.43 -0.04 0.17; Al(s) -2.36 0.03 0.05; Ti(s) -0.04 4.09 -1.22; Al(s) 2.55 2.81 0.20; Ti(s) -0.08 -4.18 -1.24; Al(s) 2.32 -2.90 0.06; Al(s) -2.30 -2.72 -0.05"}, "notes_on_the_results": {"doubts": ["It is 0.14 eV higher in rev-vdW-DF2 in the lowest pose found with no bond past the usual limit."]}, "run_times": ["a search for a fragment's poses with the learned potential PET-MAD (89 atoms): 586 s on 16 vCPUs (AMD EPYC).", "relaxations with a learned potential, and not DFT (89 atoms): 22 s on one shared H100.", "rev-vdW-DF2 relaxation of a slab, 7 runs (84 to 89 atoms): 24 to 474 s each on 16 vCPUs (AMD EPYC, Intel Xeon).", "rev-vdW-DF2 single point on a slab, with a search for lower electronic states, 3 runs (84 to 89 atoms): 22 to 578 s each on 16 vCPUs (AMD EPYC, Intel Xeon).", "r²SCAN+rVV10 single point on a slab, with a search for lower electronic states, 2 runs (84 to 89 atoms): 122 to 321 s each on 16 vCPUs (AMD EPYC, Intel Xeon).", "optB88-vdW single point on a slab, with a search for lower electronic states, 2 runs (84 to 89 atoms): 37 to 142 s each on 16 vCPUs (AMD EPYC, Intel Xeon).", "RPBE single point on a slab, with a search for lower electronic states, 2 runs (84 to 89 atoms): 27 to 127 s each on 16 vCPUs (AMD EPYC, Intel Xeon).", "rev-vdW-DF2 force constants of an adsorbate by finite differences in the DFT code (89 atoms): 974 s on 16 vCPUs (Intel Xeon)."]}